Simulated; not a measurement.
{"formula": "KBe2F5", "space_group": "C2", "property": "spin–orbit splittings at the band edges", "method": {"name": "r²SCAN with spin–orbit coupling", "program": "dft", "known_error": "In our tests on 11 semiconductors with no atom heavier than tellurium, r²SCAN's split-off energies were typically 5% under the measured ones (in Carrier and Wei, arXiv:cond-mat/0403409), while its gaps are usually too narrow, and its spin splittings have had only one test against measurement (Sakano et al., arXiv:1205.3005)."}, "notes": ["The bands, and so the gap, were made self-consistent with spin–orbit coupling, with no atom moved.", "Coordinates of k are in the reciprocal axes of the conventional cell.", "The remaining notes are on the crystal's structure and ground state.", "The gap of a halide in r²SCAN is typically 25 to 35% too narrow, by our tests."], "structure": {"cell": {"a": 8.025, "b": 4.394, "c": 5.893, "beta": 95.03}, "sites": [["K", "2a", 0, 0, 0], ["Be", "4c", 0.1655, 0.5732, 0.5943], ["F", "2b", 0, 0.7405, 0.5], ["F", "4c", 0.1612, 0.4733, 0.8347], ["F", "4c", 0.1891, 0.3076, 0.4234]], "relaxed_in": "r²SCAN", "starting_structure": "a calculated one from the Alexandria database"}, "values": {"r²SCAN_gap_without_the_coupling_eV": 8.35, "r²SCAN_gap_with_the_coupling_eV": 8.34, "valence_top_at": "near k = (0.25, 0, 0.12)", "conduction_bottom_at": "Γ", "valence_spin_splitting_meV": 20, "conduction_spin_splitting_meV": 0, "conduction_spin_splitting_coefficient_α_eV_Å": "under 0.05"}, "ground_state": {"method": "r²SCAN", "program": "dft", "energy_above_hull_meV_per_atom": 0, "magnetic_order": "none"}, "notes_on_the_results": {"notes": ["Without the coupling, neither edge is a threefold level that lies clear of the other bands, so no split-off energy is given.", "Spins at the valence edge: the band's two branches lie 20 meV apart, with their spins roughly along [0 0 1]. The edge is a valley away from the k-points at which time reversal makes them meet, so it has no linear coefficient. Of such points the band comes nearest to the edge at Γ, 17 meV lower, near which its branches part by 2αk, with α of 0.09 eV Å roughly along [1 0 3] and next to nothing across it.", "Spins at the conduction edge: the band's two branches lie within 1 meV of each other. Near Γ they have no splitting that is linear in k, or one with a coefficient under 0.05 eV Å."]}, "run_times": {"this_property": ["r²SCAN+SOC single point with band energies (8 atoms, 96 k-points, with a search for the band edges over many further k-points): 11 s on 16 vCPUs (AMD EPYC)."]}}